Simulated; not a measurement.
{"formula": "Na2CuP", "space_group": "Cmcm", "property": "Seebeck coefficient against doping and temperature", "of": {"carriers": "electrons"}, "method": {"name": "Boltzmann equation at a constant relaxation time, on HSE06's bands with spin–orbit coupling", "program": "The DFT code and BoltzTraP2 26.3.1", "known_error": "In our tests on 16 doped crystals with gaps under 1 eV in r²SCAN, it missed 66 measured coefficients by 20 μV/K in the median, and nine in ten by under 70. Our tests had bands that were fitted to HSE06's levels at fewer k-points."}, "notes": ["Each mass is that of one parabolic band with as many electrons and the same conductivity or Seebeck coefficient.", "The values without an axis are for grains of all orientations side by side.", "While one sign of carrier conducts, the coefficient depends on how the relaxation time changes with energy, and not on its length. The second set of values has scattering in proportion to the density of states, which in doped crystals missed measurements by more, nearly always falling short, and sometimes had the wrong sign.", "Doping only moves the Fermi level in the static crystal's bands, which is crude at 10²¹ per cm³. Phonon drag and polarons are left out, and whether the crystal can be so doped or so heated isn't calculated."], "values": {"net_doping_per_cm3": [1e+18, 1e+19, 1e+20, 1e+21], "seebeck_coefficient_microvolt_per_K": {"300 K": [-391, -204, -80, -32], "600 K": [-506, -313, -156, -61], "900 K": [-587, -392, -216, -87]}, "seebeck_coefficient_with_scattering_by_density_of_states_microvolt_per_K": {"300 K": [-335, -152, -21, -14], "600 K": [-426, -232, -70, -27], "900 K": [-487, -292, -118, -42]}, "seebeck_coefficient_by_axis_microvolt_per_K": {"a": {"300 K": [-387, -201, -94, -20], "600 K": [-517, -325, -171, -46], "900 K": [-596, -401, -222, -74]}, "b": {"300 K": [-392, -206, -98, -30], "600 K": [-526, -334, -180, -56], "900 K": [-609, -414, -234, -79]}, "c": {"300 K": [-392, -204, -74, -34], "600 K": [-501, -308, -149, -65], "900 K": [-581, -385, -210, -91]}}, "conductivity_over_relaxation_time_1e18_per_ohm_m_s": {"300 K": [0.095, 0.94, 8.4, 68], "600 K": [0.088, 0.87, 8.1, 66], "900 K": [0.081, 0.81, 7.7, 64]}, "conductivity_over_relaxation_time_by_axis_1e18_per_ohm_m_s": {"a": {"300 K": [0.029, 0.28, 2.6, 23], "600 K": [0.027, 0.27, 2.7, 22], "900 K": [0.027, 0.27, 2.7, 21]}, "b": {"300 K": [0.037, 0.36, 3.6, 39], "600 K": [0.037, 0.37, 3.8, 38], "900 K": [0.038, 0.38, 3.8, 35]}, "c": {"300 K": [0.22, 2.2, 19, 140], "600 K": [0.2, 2.0, 18, 140], "900 K": [0.18, 1.8, 17, 140]}}, "undoped_seebeck_coefficient_microvolt_per_K": {"600 K": -575, "900 K": -432}, "undoped_seebeck_coefficient_with_scattering_by_density_of_states_microvolt_per_K": {"600 K": -859, "900 K": -616}, "undoped_seebeck_coefficient_by_axis_microvolt_per_K": {"a": {"600 K": 127, "900 K": -52}, "b": {"600 K": -426, "900 K": -385}, "c": {"600 K": -780, "900 K": -528}}, "undoped_conductivity_over_relaxation_time_1e18_per_ohm_m_s": {"600 K": 1.3e-05, "900 K": 0.0019}, "undoped_conductivity_over_relaxation_time_by_axis_1e18_per_ohm_m_s": {"a": {"600 K": 6.7e-06, "900 K": 0.00089}, "b": {"600 K": 6.1e-06, "900 K": 0.00095}, "c": {"600 K": 2.8e-05, "900 K": 0.004}}, "undoped_carriers_of_each_sign_per_cm3": {"600 K": 110000000000000.0, "900 K": 1.8e+16}, "fermi_level_above_the_conduction_band_bottom_eV": {"300 K": [-0.05, 0.02, 0.15, 0.44], "600 K": [-0.16, -0.04, 0.12, 0.43], "900 K": [-0.31, -0.13, 0.08, 0.42]}, "conductivity_mass_in_electron_masses": {"300 K": [0.3, 0.3, 0.33, 0.42], "600 K": [0.32, 0.32, 0.35, 0.43], "900 K": [0.35, 0.35, 0.37, 0.44]}, "seebeck_mass_in_electron_masses": {"300 K": [0.45, 0.46, 0.6, 1.1], "600 K": [0.55, 0.57, 0.7, 1.0], "900 K": [0.69, 0.7, 0.79, 1.0]}, "highest_power_factor_over_relaxation_time_1e10_W_per_m_K2_s": {"300 K": 8.2, "600 K": 28, "900 K": 52}, "doping_at_that_power_factor_per_cm3": {"300 K": 4e+20, "600 K": 5e+20, "900 K": 6e+20}, "seebeck_coefficient_at_that_power_factor_microvolt_per_K": {"300 K": -50, "600 K": -88, "900 K": -116}, "with_a_coefficient_of_at_least_100_microvolt_per_K": {"highest_power_factor_over_relaxation_time_1e10_W_per_m_K2_s": {"300 K": 4.8, "600 K": 28}, "doping_at_that_power_factor_per_cm3": {"300 K": 5e+19, "600 K": 4e+20}, "seebeck_coefficient_at_that_power_factor_microvolt_per_K": {"300 K": -101, "600 K": -100}}, "gap_of_these_bands_eV": 1.31}, "structure": {"cell": {"a": 8.632, "b": 6.928, "c": 5.186}, "sites": [["Na", "8g", 0.1728, 0.3573, 0.25], ["Cu", "4a", 0, 0, 0], ["P", "4c", 0, 0.7398, 0.25]], "relaxed_in": "r²SCAN", "starting_structure": "a measured one from the Crystallography Open Database"}, "ground_state": {"method": "r²SCAN", "program": "dft", "energy_above_hull_meV_per_atom": 0, "magnetic_order": "none"}, "notes_on_the_results": {"notes": ["HSE06's levels were calculated at every k-point. A rough fit to them, from r²SCAN's bands, served only to choose the first of those k-points.", "The bands have a gap of 1.31 eV, against a gap of 0.82 eV in r²SCAN with spin–orbit coupling.", "Within 0.3 eV of their bottom, the conduction bands have minima at Γ (one valley), at Γ (one valley, 0.17 eV higher) and at the zone-boundary point k = (1, 0, 0) (one valley, 0.17 eV higher). Here k is in the reciprocal axes of the conventional cell. Valleys with a barrier of under 15 meV between them count as one. Where two bands cross, the interpolation can make the crossing look like a valley.", "The sums count the calculated bands' states within 1.2 eV of the band edges, with BoltzTraP2's limit on the Fermi function's argument (fd._FD_XMAX) set to 60. For the second set, our script finds the mean squared velocity at each energy in bins of 0.005 meV, on up to eight randomly shifted k-meshes.", "BoltzTraP2 interpolated the bands from 363 k-points that symmetry leaves distinct, and misses further points near the edges by about 1 meV. As a check, the sums were repeated with those further points in the interpolation, with other random shifts. That changes the given tables of Seebeck coefficients and conductivities by 1% or less, with a coefficient's size taken as at least 86 μV/K and at most 500.", "The undoped values hang on the gap, and the coefficient above all on the assumption that electrons and holes have the same relaxation time. At 600 and 900 K they hold only for a perfect crystal, since a real one's defects can outnumber so few carriers. At 300 K so few carriers cross the gap that they aren't given.", "The highest power factor is sought among the dopings of 10¹⁷ to 10²¹ per cm³ that give the coefficient the carriers' own sign, and leave the Fermi level within 0.5 eV of the gap. At 300 and 600 K its coefficient is under 100 μV/K in size, so the carriers' own conduction of heat would leave a poor thermoelectric.", "The remaining notes are on the crystal's structure and ground state.", "At its size, the gap in r²SCAN is typically 20 to 40% too narrow, by our tests, and can be under half the real one."]}, "run_times": {"this_property": ["r²SCAN+SOC single point with band energies, 7 runs (8 atoms, 144 k-points): from 8 s (bands at 48 k-points) to 17 s (bands at 88 k-points) on 16 vCPUs (AMD EPYC), summing to 86 s.", "Gaussian-process model of a hybrid's correction to the bands, 4 runs: 1 s each on 4 vCPUs (Intel Xeon), summing to 4 s.", "HSE06+SOC single point with band energies, 3 runs (8 atoms, 36 k-points, light settings): from 47 s (bands at 15 k-points) to 62 s (bands at 19 k-points) on 16 vCPUs (AMD EPYC), summing to 2.8 min.", "HSE06+SOC single point with band energies, 4 runs (8 atoms, 36 k-points, light settings): from 73 s (bands at 15 k-points) to 13 min (bands at 138 k-points) on 16 vCPUs (Intel Xeon), summing to 39 min.", "BoltzTraP2, band interpolation and Boltzmann transport, 2 runs (8 atoms, 7 bands): 32 s (399 irreducible k-points) and 33 s (363 irreducible k-points) on 4 vCPUs (AMD EPYC).", "BoltzTraP2, band interpolation and search for valleys (8 atoms, 7 bands, 363 irreducible k-points): 17 s on 4 vCPUs (AMD EPYC).", "Together these used 11 vCPU-hours."]}}